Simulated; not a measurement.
{"formula": "AgZn3", "space_group": "Imm2", "property": "electric field gradients and quadrupole couplings", "method": {"name": "r²SCAN", "program": "dft", "known_error": "In our tests on 74 crystals, 83 quadrupole couplings of various elements lay typically 10% from the measured ones, and within 25% four times in five, though small ones can be far off."}, "notes": ["The gradients are for atoms at rest. Vzz is the tensor's principal value of largest size. A coupling is the size of eQVzz/h, for the isotope's tabulated quadrupole moment Q (Stone, IAEA, INDC(NDS)-0833, 2021). A site's number counts its element's sites in the structure's order."], "caution": "Some of these results are doubtful; see the notes after them.", "values": {"sites": {"Ag": {"Vzz_1e21_V_per_m2": -1.53, "asymmetry": 0.31}, "Zn1": {"Vzz_1e21_V_per_m2": 0.74, "asymmetry": 0.43, "Vzz_axis": "along a (towards a neighbouring Zn)", "isotope": "67Zn", "quadrupole_coupling_size_MHz": 2.19, "highest_NQR_line_MHz": 0.634}, "Zn2": {"Vzz_1e21_V_per_m2": -1.66, "asymmetry": 0.11, "Vzz_axis": "at 23° to its shortest bond (to Ag)", "isotope": "67Zn", "quadrupole_coupling_size_MHz": 4.89, "highest_NQR_line_MHz": 1.46}}}, "structure": {"cell": {"a": 2.82, "b": 8.741, "c": 4.822}, "sites": [["Ag", "2a", 0, 0, 0], ["Zn", "2b", 0, 0.5, 0.0015], ["Zn", "4d", 0, 0.2475, 0.3356]], "relaxed_in": "r²SCAN", "starting_structure": "a calculated one from the Alexandria database"}, "ground_state": {"method": "r²SCAN", "program": "dft", "energy_above_hull_meV_per_atom": 7, "magnetic_order": "none"}, "notes_on_the_results": {"notes": ["At Ag, a coarser mesh of k-points may change the gradient by up to a quarter, or by 0.04 × 10²¹ V/m² where it is small."]}, "run_times": {"this_property": ["r²SCAN single point with electric field gradients, 2 runs (4 atoms): 20 s (6,480 k-points) and 40 s (18,000 k-points) on 16 vCPUs (Intel Xeon)."]}}